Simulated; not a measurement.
{"title": "On MgCl₂(10-14), CF₃COOH hands one CF₃COO to one Mg atom, and leaves with one of the surface's halogen atoms", "sort": "barrier of a ligand exchange", "process": "A model of a step in thermal atomic layer etching. Materials and reagents are varied systematically, so this pair needn't be a known or workable etch.", "equation": "Cl* + CF₃COOH → CF₃COO* + HCl", "notation": "A star marks what is bound to the surface. Each gas is the one written molecule, though some would condense or form dimers, as those of Al and Ga do strongly.", "surface": "MgCl₂(10-14). The reacting atom is one of the top Mg atoms, chosen for its low coordination. It starts with 5 Cl as neighbours, of which no Cl is terminal. Only paths that hand the ligand to that atom were searched.", "series": [{"series": "On chlorides, heavier halides and chlorinated surfaces, CF₃COOH hands one CF₃COO to a metal atom, and leaves with one of the surface's halogen atoms", "what_changes": "the surface", "here": "MgCl₂(10-14)"}, {"series": "On the (10-14) face of a dichloride of the CdCl₂ type, CF₃COOH hands one CF₃COO to a metal atom, and leaves with one of the surface's halogen atoms", "what_changes": "the compound", "here": "MgCl₂"}, {"series": "On MgCl₂(10-14), HL hands one L to one Mg atom, and leaves with one of the surface's halogen atoms", "what_changes": "the ligand L", "here": "CF₃COO"}], "method": {"slab": "The slab was cut from the crystal, at r²SCAN+rVV10's lattice, as a stoichiometric and nonpolar one whose ending the learned potential PET-MAD chose. Both its sides were relaxed in r²SCAN+rVV10 before its lowest atoms were held. For this record DFT relaxed all but the 18 held atoms of the slab's 72 (Mg₂₄Cl₄₈), in a periodic cell of 13.03 by 13.03 Å at 113° (1.56 nm²) that is 25 Å high.", "dft": "Plane-wave PAW DFT, with a cutoff of 570 eV (around which the plane waves fade out), the Γ point alone, Gaussian smearing of 0.02 eV and a dipole correction. Each gas is one molecule in a box, at the same cutoff. Structures were converged on r²SCAN+rVV10's own forces, to 0.03 eV/Å unless a doubt says otherwise, by our optimiser, in which a learned potential only chooses the next point. Each energy is then a single point with a search for lower electronic states, magnetic ones included. The values in HSE06-D3(BJ), rev-vdW-DF2, RPBE and ωB97M-V are such single points on r²SCAN+rVV10's structures, and not those methods' own minima or saddles. RPBE has no dispersion term, so can put a state that dispersion binds, as it does a large adsorbed molecule, far too high.", "search": "Paths were searched with the potential PET-MAD (PET-MAD-S 1.6, learned from r²SCAN without spin), with D3(BJ) added. From 32 choices of reacting atoms it relaxed 240 poses with the bonds half made, tried to climb from 40 of them to saddles, and drove the bonds from 20 other starts, and found 31 paths, repeats included. The choices were of these sorts: H goes to a bridging Cl of the same Mg atom; H goes to a bridging Cl that isn't bonded to that Mg atom. 2 of the lowest paths were then tried in DFT. The record gives one that runs downhill from the gas if there is one, and otherwise the lowest, preferring those without side reactions. Each saddle has a negative curvature in DFT, and was followed down on both sides. A lower path, or another reaction altogether, may exist. Any barrier between the gas and the path's start wasn't searched for in DFT. Where a path's products lie above its saddle, it was ranked mostly by their energy in the potential. The potential also searched for deeper bound states, from about 30 starts in which the ligand had already passed. In r²SCAN+rVV10, none had a rise to the products over 0.1 eV above the path's largest.", "zero_point_terms": "They are harmonic, from the vibrations of 18 atoms at and around the reacting bonds, with all the others held.", "warnings": "The optimiser's points go through the program's interface for dynamics, which can warn of a trajectory's energy whenever the search jumps to an unrelated structure. A real change of electronic state at a given structure shows against its single point, and is then listed as a doubt."}, "known_errors": ["This sort missed our check against the temperatures at which chlorosilanes begin to exchange Cl for F on fluoride powders, which tests only an order. Over 14 cases, the path's highest point over the free reagent in r²SCAN+rVV10 put 16 of 22 like pairs (73%) in the measured order, where the mark was 75% and chance gives 50%. No other reagent or sort of surface was tested. Si(CH₃)₄, which doesn't react, lay above SiCl₄ on 5 of the 5 fluorides that have both values, where the mark was 5 of 6. No single step's measured barrier was found.", "A search with twice the effort and another seed led DFT to a highest saddle or a product over 0.1 eV lower in 8 of 28 repeated cases (by up to 1.19 eV), and to another sort of outcome in 3. On bare oxides alone, it found a lower one in 4 of 7. A finer k-mesh changed 14 cases' energies by 0.003 eV on average (0.4% of their mean size), and by at most 0.01.", "Molecules and crystals passed our check of the changes between like cases, against measured or tabulated enthalpies, which include the vibrations that these energies lack. r²SCAN+rVV10's mean errors, with their shares of the enthalpies' mean size, were 0.17 eV (5%) for 19 sublimations of halides, 0.10 eV (9%) for 13 gaseous dimers and adducts, 0.31 eV (33%) for 9 gas reactions that each exchange two to four F for Cl (half of it from InF₃ alone) and 0.33 eV (35%) for 4 reactions that form gaseous acetylacetonates. In the first two groups its values mostly lie above the enthalpies. On r²SCAN+rVV10's structures the four shares were 4, 8, 50 and 52% in HSE06-D3(BJ); 11, 10, 39 and 46% in rev-vdW-DF2; 43, 42, 41 and 53% in RPBE; 4, 5, 35 and 24% in ωB97M-V.", "Energies are electronic ones, extrapolated to no smearing, with no zero-point, thermal or entropy terms and no spin–orbit coupling. They hold for this slab and coverage, and the slab's size wasn't varied for this case."], "doubts": ["Some of these results are doubtful; see the notes after them."], "reacting_bonds": {"site_and_mechanism": "H goes to a bridging Cl of the same Mg atom", "bonds_to_form": ["O80–Mg24", "H73–Cl61"], "bonds_to_break": ["H73–O74"], "bonds_free_to_break_or_stay": ["Cl61–Mg15", "Cl61–Mg24"]}, "outcome": "One saddle was found on the path. The step's largest rise is from the path's start to the products apart.", "values": [{"quantity": "barrier", "definition": "The energy of the saddle less that of the path's start.", "eV": {"r²SCAN+rVV10": 0.63, "HSE06-D3(BJ)": 0.73, "rev-vdW-DF2": 0.61, "RPBE": 0.81, "ωB97M-V": 0.7}, "agreement": "The slab's 4 methods with dispersion span 0.12 eV, or 19% of r²SCAN+rVV10's value.", "zero_point_term_to_add_eV": {"r²SCAN+rVV10": -0.11}}, {"quantity": "saddle's energy from the gas", "definition": "The energy of the saddle less that of the reactants apart. It's negative where the saddle lies below the gas's level.", "eV": {"r²SCAN+rVV10": -0.41, "HSE06-D3(BJ)": -0.26, "rev-vdW-DF2": -0.31, "RPBE": 0.37, "ωB97M-V": -0.3}, "agreement": "The slab's 4 methods with dispersion agree on the sign, and span 0.15 eV, or 37% of r²SCAN+rVV10's value. RPBE, without dispersion, has the opposite sign to r²SCAN+rVV10.", "zero_point_term_to_add_eV": {"r²SCAN+rVV10": -0.08}}, {"quantity": "reverse barrier", "definition": "The energy of the saddle less that of the path's end.", "eV": {"r²SCAN+rVV10": 0.08, "HSE06-D3(BJ)": 0.11, "rev-vdW-DF2": 0.08, "RPBE": 0.16, "ωB97M-V": 0.2}, "agreement": "The slab's 4 methods with dispersion span 0.12 eV.", "zero_point_term_to_add_eV": {"r²SCAN+rVV10": -0.01}}, {"quantity": "largest rise", "definition": "Each method's own largest rise from one state to a later one, between the reactants and the products, among the states that it calculated. In r²SCAN+rVV10 it's from the path's start to the products apart.", "eV": {"r²SCAN+rVV10": 0.94, "HSE06-D3(BJ)": 0.95, "rev-vdW-DF2": 0.85, "RPBE": 0.81, "ωB97M-V": 0.92}, "agreement": "The slab's 4 methods with dispersion span 0.10 eV, or 11% of r²SCAN+rVV10's value.", "zero_point_term_to_add_eV": {"r²SCAN+rVV10": -0.15}}, {"quantity": "adsorption energy", "definition": "The energy of the path's start less that of the reactants apart. It's negative where the gas binds, before it reacts. Only places near the reacting sites were searched.", "eV": {"r²SCAN+rVV10": -1.04, "HSE06-D3(BJ)": -0.98, "rev-vdW-DF2": -0.92, "RPBE": -0.43, "ωB97M-V": -1.0}, "agreement": "The slab's 4 methods with dispersion agree on the sign, and span 0.12 eV, or 12% of r²SCAN+rVV10's value. RPBE, without dispersion, has the same sign as r²SCAN+rVV10.", "zero_point_term_to_add_eV": {"r²SCAN+rVV10": 0.03}}, {"quantity": "reaction energy", "definition": "The energy of the products apart less that of the reactants apart. It's negative where the step releases energy. The surface after was relaxed from this path's end, and may not be in its lowest form.", "eV": {"r²SCAN+rVV10": -0.1, "HSE06-D3(BJ)": -0.04, "rev-vdW-DF2": -0.07, "RPBE": 0.07, "ωB97M-V": -0.08}, "agreement": "The slab's 4 methods with dispersion agree on the sign, and span 0.06 eV. RPBE, without dispersion, has the opposite sign to r²SCAN+rVV10.", "zero_point_term_to_add_eV": {"r²SCAN+rVV10": -0.12}}, {"quantity": "reaction energy before anything leaves", "definition": "The energy of the path's end less that of the reactants apart.", "eV": {"r²SCAN+rVV10": -0.49, "HSE06-D3(BJ)": -0.36, "rev-vdW-DF2": -0.39, "RPBE": 0.21, "ωB97M-V": -0.5}, "agreement": "The slab's 4 methods with dispersion agree on the sign, and span 0.14 eV, or 29% of r²SCAN+rVV10's value. RPBE, without dispersion, has the opposite sign to r²SCAN+rVV10.", "zero_point_term_to_add_eV": {"r²SCAN+rVV10": -0.07}}, {"quantity": "desorption energy of what leaves", "definition": "The energy of the products apart less that of the path's end. It includes the surface's relaxation afterwards, and no barrier to it was searched for.", "eV": {"r²SCAN+rVV10": 0.39, "HSE06-D3(BJ)": 0.33, "rev-vdW-DF2": 0.32, "RPBE": -0.14, "ωB97M-V": 0.42}, "agreement": "The slab's 4 methods with dispersion agree on the sign, and span 0.10 eV, or 26% of r²SCAN+rVV10's value. RPBE, without dispersion, has the opposite sign to r²SCAN+rVV10.", "zero_point_term_to_add_eV": {"r²SCAN+rVV10": -0.05}}, {"quantity": "reaction energy once the surface has settled", "definition": "The same equation's energy, with the surface after in the lowest form that a separate search found for the ligand on that atom. It was relaxed by DFT, at a cutoff of 570 eV throughout, and no path to it was calculated. This record's doubts don't cover that form. r²SCAN+rVV10 chose that product, and in RPBE the path's own is lower.", "eV": {"r²SCAN+rVV10": -0.23, "rev-vdW-DF2": -0.11, "RPBE": 0.44, "HSE06-D3(BJ)": -0.01, "ωB97M-V": -0.2}, "agreement": "The slab's 4 methods with dispersion agree on the sign, and span 0.22 eV, or 96% of r²SCAN+rVV10's value. RPBE, without dispersion, has the opposite sign to r²SCAN+rVV10."}], "rate_constants": {"about": "log₁₀ of rates in s⁻¹ over one saddle at one site, by harmonic transition-state theory. Each takes its method's energies, and r²SCAN+rVV10's quantum vibrations of the atoms that the zero-point terms cover, with those under 50 cm⁻¹ raised to that. The spread is that of the methods with dispersion. It isn't the whole error, since tunnelling, other paths, anharmonic motion and the other atoms' entropy are left out. None is given where a barrier is too low for the theory, or from a molecule that the method binds by under 3kT. They haven't been checked against measurements, and aren't rates of growth or etching.", "tables": [{"of": "From the gas over the saddle. It's for a free site and an ideal gas at 1 Torr, and holds while adsorbed molecules mostly desorb again. None is given where they would mostly fill the site. The products lie above this saddle, so the whole step can be far slower.", "rates": [{"celsius": 150, "log10_per_second": {"r²SCAN+rVV10": null, "HSE06-D3(BJ)": 3.2, "rev-vdW-DF2": 3.8, "RPBE": -4.2, "ωB97M-V": 3.7}}, {"celsius": 250, "log10_per_second": {"r²SCAN+rVV10": 4.1, "HSE06-D3(BJ)": 2.6, "rev-vdW-DF2": 3.0, "RPBE": -3.5, "ωB97M-V": 2.9}, "spread_in_decades": 1.5}, {"celsius": 350, "log10_per_second": {"r²SCAN+rVV10": 3.4, "HSE06-D3(BJ)": 2.1, "rev-vdW-DF2": 2.5, "RPBE": -2.9, "ωB97M-V": 2.5}, "spread_in_decades": 1.3}]}, {"of": "From the path's start over the saddle. The molecule can desorb instead, so this doesn't rank gases by how readily they react. The products lie above this saddle, so the whole step can be far slower.", "rates": [{"celsius": 150, "log10_per_second": {"r²SCAN+rVV10": 6.1, "HSE06-D3(BJ)": 5.0, "rev-vdW-DF2": 6.3, "RPBE": 4.0, "ωB97M-V": 5.2}, "spread_in_decades": 1.3}, {"celsius": 250, "log10_per_second": {"r²SCAN+rVV10": 7.3, "HSE06-D3(BJ)": 6.4, "rev-vdW-DF2": 7.5, "RPBE": 5.6, "ωB97M-V": 6.6}, "spread_in_decades": 1.1}, {"celsius": 350, "log10_per_second": {"r²SCAN+rVV10": 8.1, "HSE06-D3(BJ)": 7.3, "rev-vdW-DF2": 8.3, "RPBE": 6.7, "ωB97M-V": 7.5}, "spread_in_decades": 1.0}]}, {"of": "Backwards from the path's end over the saddle. The molecule can desorb instead, so this doesn't rank gases by how readily they react.", "rates": [{"celsius": 150, "log10_per_second": {"r²SCAN+rVV10": 11.2, "HSE06-D3(BJ)": 10.9, "rev-vdW-DF2": 11.2, "RPBE": null, "ωB97M-V": 9.7}, "spread_in_decades": 1.5}, {"celsius": 250, "log10_per_second": {"r²SCAN+rVV10": 11.3, "HSE06-D3(BJ)": 11.0, "rev-vdW-DF2": 11.3, "RPBE": null, "ωB97M-V": 10.1}, "spread_in_decades": 1.2}, {"celsius": 350, "log10_per_second": {"r²SCAN+rVV10": 11.4, "HSE06-D3(BJ)": 11.1, "rev-vdW-DF2": 11.3, "RPBE": null, "ωB97M-V": 10.3}, "spread_in_decades": 1.1}]}]}, "notes": ["The potential also found a route to the products apart with no saddle, whose top it puts at -0.1 eV, so the gas may be able to leave without crossing this one."], "states": {"about": "All of these are r²SCAN+rVV10's, unless a key names another method. An atom's number is its place in the cell, and a bonded neighbour is any atom within about 1.3 times the sum of the covalent radii, which at a saddle can be a mere contact. Energies count from the surface before the step, with any arriving gas far away. An imaginary wavenumber is from DFT's curvature along a direction that the optimiser's model gave, so its size is a lower limit. Stiff vibrations are the harmonic ones above 1300 cm⁻¹, of the atoms around the reacting bonds alone. A slab's gap and edges are those of the whole thin slab at its k-points, surface states and underside included, so they aren't the material's own. Where a molecule has no bound empty level, its LUMO is a state of its box. The dipole is the whole cell's, and is positive where its positive end is on top.", "in_order": [{"state": "the surface before the step", "is": "a minimum", "lengths_Å": {"Cl61–Mg15": 2.39, "Cl61–Mg24": 2.39}, "bonded_neighbours_Å": {"Mg15": "Cl62 2.39, Cl61 2.39, Cl49 2.44, Cl59 2.56, Cl60 2.56", "Mg24": "Cl66 2.39, Cl61 2.39, Cl48 2.44, Cl58 2.56, Cl59 2.56", "Cl61": "Mg24 2.39, Mg15 2.39"}, "bader_charges_e": {"Mg15": 1.74, "Mg24": 1.74, "Cl61": -0.86}, "gap_eV": {"r²SCAN+rVV10": 6.11, "HSE06-D3(BJ)": 6.69}, "band_edges_from_the_vacuum_eV": {"r²SCAN+rVV10": {"highest_filled": -7.84, "lowest_empty": -1.73}, "HSE06-D3(BJ)": {"highest_filled": -8.43, "lowest_empty": -1.74}}, "dipole_e_Å": 0.01}, {"state": "the arriving gas", "is": "a molecule of C₂HO₂F₃", "lengths_Å": {"H73–O74": 0.97}, "stiff_vibrations_per_cm": [1405, 1850, 3724], "bonded_neighbours_Å": {"H73": "O74 0.97", "O74": "H73 0.97, C75 1.34", "O80": "C75 1.19"}, "bader_charges_e": {"H73": 0.61, "O74": -1.14, "O80": -1.18}, "homo_lumo_gap_eV": {"r²SCAN+rVV10": 5.75, "HSE06-D3(BJ)": 7.22}}, {"state": "the path's start", "is": "a minimum", "energy_eV": -1.04, "lengths_Å": {"O80–Mg24": 2.06, "H73–Cl61": 2.02, "H73–O74": 1.0, "Cl61–Mg15": 2.43, "Cl61–Mg24": 2.52}, "stiff_vibrations_per_cm": [1484, 1768, 3084], "bonded_neighbours_Å": {"Mg15": "Cl62 2.38, Cl49 2.42, Cl61 2.43, Cl59 2.51, Cl60 2.54", "Mg24": "O80 2.06, Cl66 2.43, Cl61 2.52, Cl48 2.53, Cl58 2.54, Cl59 2.58", "Cl61": "Mg15 2.43, Mg24 2.52", "H73": "O74 1.00", "O74": "H73 1.00, C75 1.30", "O80": "C75 1.22, Mg24 2.06"}, "bader_charges_e": {"Mg15": 1.73, "Mg24": 1.75, "Cl61": -0.82, "H73": 0.63, "O74": -1.18, "O80": -1.28, "sum over the atoms from the gas": -0.06}, "gap_eV": {"r²SCAN+rVV10": 4.78, "HSE06-D3(BJ)": 5.85}, "dipole_e_Å": 0.11}, {"state": "the saddle", "is": "a saddle", "energy_eV": -0.41, "lengths_Å": {"O80–Mg24": 2.05, "H73–Cl61": 1.38, "H73–O74": 1.49, "Cl61–Mg15": 3.01, "Cl61–Mg24": 2.63}, "angles_deg": {"Cl61–Mg24–O80": 85, "O74–H73–Cl61": 160, "Mg15–Cl61–H73": 50, "Mg24–Cl61–H73": 84}, "imaginary_wavenumber_per_cm": 84, "stiff_vibrations_per_cm": [1428, 1617, 1883], "bonded_neighbours_Å": {"Mg15": "O74 2.10, Cl62 2.39, Cl60 2.44, Cl59 2.49, Cl49 2.52", "Mg24": "O80 2.05, Cl66 2.39, Cl58 2.50, Cl48 2.56, Cl61 2.63, Cl59 2.64", "Cl61": "H73 1.38, Mg24 2.63", "H73": "Cl61 1.38", "O74": "C75 1.28, Mg15 2.10", "O80": "C75 1.23, Mg24 2.05"}, "bader_charges_e": {"Mg15": 1.75, "Mg24": 1.75, "Cl61": -0.52, "H73": 0.43, "O74": -1.29, "O80": -1.29}, "gap_eV": {"r²SCAN+rVV10": 5.04, "HSE06-D3(BJ)": 6.13}, "dipole_e_Å": -0.08}, {"state": "the path's end", "is": "a minimum", "energy_eV": -0.49, "lengths_Å": {"O80–Mg24": 1.98, "H73–Cl61": 1.29, "H73–O74": 2.85, "Cl61–Mg15": 2.86, "Cl61–Mg24": 2.86}, "stiff_vibrations_per_cm": [1487, 1682, 2897], "bonded_neighbours_Å": {"Mg15": "O74 1.98, Cl62 2.41, Cl60 2.48, Cl59 2.55, Cl49 2.58, Cl61 2.86", "Mg24": "O80 1.98, Cl66 2.41, Cl58 2.48, Cl59 2.55, Cl48 2.58, Cl61 2.86", "Cl61": "H73 1.29, Mg15 2.86, Mg24 2.86", "H73": "Cl61 1.29", "O74": "C75 1.25, Mg15 1.98", "O80": "C75 1.25, Mg24 1.98"}, "bader_charges_e": {"Mg15": 1.75, "Mg24": 1.75, "Cl61": -0.34, "H73": 0.34, "O74": -1.33, "O80": -1.33}, "gap_eV": {"r²SCAN+rVV10": 5.76, "HSE06-D3(BJ)": 6.69}, "dipole_e_Å": -0.23, "other_bonds_since_the_reactants": "Mg15–O74 formed"}, {"state": "the surface after the step", "is": "a minimum", "lengths_Å": {"O80–Mg24": 1.95}, "stiff_vibrations_per_cm": [1502, 1705], "bonded_neighbours_Å": {"Mg15": "O74 1.94, Cl62 2.40, Cl60 2.45, Cl49 2.49, Cl59 2.59", "Mg24": "O80 1.95, Cl66 2.40, Cl58 2.44, Cl48 2.49, Cl59 2.58", "O74": "C75 1.25, Mg15 1.94", "O80": "C75 1.24, Mg24 1.95"}, "bader_charges_e": {"Mg15": 1.75, "Mg24": 1.75, "O74": -1.34, "O80": -1.34}, "gap_eV": {"r²SCAN+rVV10": 5.7, "HSE06-D3(BJ)": 6.72}, "band_edges_from_the_vacuum_eV": {"r²SCAN+rVV10": {"highest_filled": -8.09, "lowest_empty": -2.39}, "HSE06-D3(BJ)": {"highest_filled": -8.73, "lowest_empty": -2.01}}, "dipole_e_Å": -0.24, "other_bonds_since_the_reactants": "Mg15–O74 formed"}, {"state": "the leaving gas", "is": "a molecule of HCl", "lengths_Å": {"H73–Cl61": 1.28}, "stiff_vibrations_per_cm": [2970], "bonded_neighbours_Å": {"Cl61": "H73 1.28", "H73": "Cl61 1.28"}, "bader_charges_e": {"Cl61": -0.29, "H73": 0.29}, "homo_lumo_gap_eV": {"r²SCAN+rVV10": 7.77, "HSE06-D3(BJ)": 8.29}}]}, "structures": {"about": "Positions in Å of the reacting groups and the atoms that hold them, with the vacuum along +z. The minima and saddles are r²SCAN+rVV10's. The slab is periodic in its plane, so two bonded atoms may be printed a cell apart.", "the path's start": "Mg15 7.79 11.72 13.82; Mg24 4.75 13.84 14.10; Cl48 4.88 13.96 11.58; Cl49 7.91 11.94 11.42; Cl58 4.15 16.31 13.99; Cl59 7.30 14.18 14.01; Cl60 10.28 12.22 13.96; Cl61 5.41 11.41 14.20; Cl62 8.46 9.52 14.43; Cl66 2.35 13.47 14.26; H73 4.91 11.60 16.15; O74 4.71 11.92 17.08; C75 4.70 13.21 17.10; C76 4.52 13.79 18.52; F77 5.73 13.88 19.10; F78 3.75 13.00 19.27; F79 3.98 15.00 18.46; O80 4.85 13.97 16.16", "the saddle": "Mg15 8.05 11.96 14.15; Mg24 4.72 13.91 14.17; Cl48 4.85 13.98 11.61; Cl49 7.95 11.95 11.63; Cl58 4.17 16.35 14.04; Cl59 7.31 14.32 13.93; Cl60 10.46 12.31 14.04; Cl61 5.11 11.33 13.89; Cl62 8.49 9.62 14.41; Cl66 2.36 13.56 14.41; H73 5.90 11.48 15.02; O74 6.94 12.04 15.93; C75 6.31 12.98 16.52; C76 6.87 13.32 17.92; F77 8.17 13.65 17.81; F78 6.77 12.26 18.73; F79 6.22 14.34 18.48; O80 5.35 13.61 16.09", "the path's end": "Mg15 8.01 11.97 14.26; Mg24 4.84 14.07 14.26; Cl48 4.88 14.00 11.68; Cl49 7.94 11.98 11.68; Cl58 4.19 16.45 14.06; Cl59 7.35 14.41 13.95; Cl60 10.46 12.31 14.05; Cl61 5.29 11.29 13.75; Cl62 8.50 9.62 14.43; Cl66 2.49 13.59 14.43; H73 5.03 10.84 14.93; O74 7.24 12.22 16.07; C75 6.33 12.88 16.61; C76 6.39 12.91 18.16; F77 7.61 13.23 18.58; F78 6.09 11.68 18.62; F79 5.52 13.77 18.68; O80 5.37 13.47 16.07"}, "notes_on_the_results": {"doubts": ["This path leaves the surface 0.13 eV above its lowest form, so its reaction energy, and any rise to its products, overstate what the exchange has to cost."]}, "run_times": ["search for a molecule's low forms with the learned potential OrbMol-v2, 2 runs (2 to 8 atoms): 9 to 22 s each on 8 vCPUs (AMD EPYC).", "search for the step's paths with the learned potential PET-MAD and D3(BJ) (80 atoms): 2,005 s on 16 vCPUs (AMD EPYC).", "r²SCAN+rVV10 relaxation, with the learned potential PET-MAD choosing the steps, 11 runs (72 to 80 atoms): 34 to 172 s each on 16 vCPUs (AMD EPYC, Intel Xeon).", "r²SCAN+rVV10 single point, with a search for lower electronic states, 14 runs (72 to 80 atoms): 41 to 211 s each on 16 vCPUs (AMD EPYC, AMD EPYC 9755, Intel Xeon, Intel Xeon Platinum 8259CL).", "r²SCAN+rVV10 relaxation of a molecule in the DFT code, with the learned potential PET-MAD choosing the steps, 3 runs (2 to 8 atoms): 12 to 62 s each on 8 vCPUs (AMD EPYC, Intel Xeon).", "r²SCAN+rVV10 single point of a molecule in the DFT code, with a search for lower electronic states, 5 runs (2 to 8 atoms): 19 to 38 s each on 8 vCPUs (AMD EPYC, AMD EPYC 9755).", "r²SCAN+rVV10 search for saddles and their ends in the DFT code, with the learned potential PET-MAD choosing the steps (80 atoms): 506 s on 16 vCPUs (Intel Xeon).", "rev-vdW-DF2 single point of a molecule in the DFT code, with a search for lower electronic states, 4 runs (2 to 8 atoms): 13 to 27 s each on 8 vCPUs (AMD EPYC, Intel Xeon).", "RPBE single point of a molecule in the DFT code, with a search for lower electronic states, 4 runs (2 to 8 atoms): 6 to 14 s each on 8 vCPUs (AMD EPYC).", "HSE06-D3(BJ) single point of a molecule in the DFT code, with a search for lower electronic states, 3 runs (2 to 8 atoms): 16 to 32 s each on 8 vCPUs (AMD EPYC, Intel Xeon).", "ωB97M-V single point of a molecule in the DFT code, with a search for lower electronic states, 3 runs (2 to 8 atoms): 59 to 66 s each on 8 vCPUs (AMD EPYC, Intel Xeon).", "rev-vdW-DF2 single point, with a search for lower electronic states, 3 runs (72 to 78 atoms): 34 to 94 s each on 16 vCPUs (AMD EPYC, Intel Xeon).", "RPBE single point, with a search for lower electronic states, 3 runs (72 to 78 atoms): 21 to 107 s each on 16 vCPUs (AMD EPYC, Intel Xeon, Intel Xeon Platinum 8259CL).", "HSE06-D3(BJ) single point, with a search for lower electronic states, 2 runs (72 to 78 atoms): 11 to 17 s each on one H100.", "ωB97M-V single point, with a search for lower electronic states, 2 runs (72 to 78 atoms): 25 to 31 s each on one H100.", "rev-vdW-DF2 single points on 4 structures in the DFT code, with a search for lower electronic states (80 atoms): 256 s on 16 vCPUs (AMD EPYC 9755).", "RPBE single points on 4 structures in the DFT code, with a search for lower electronic states (80 atoms): 437 s on 16 vCPUs (Intel Xeon).", "HSE06-D3(BJ) single points on 4 structures in the DFT code, with a search for lower electronic states (80 atoms): 58 s on one H100.", "ωB97M-V single points on 4 structures in the DFT code, with a search for lower electronic states (80 atoms): 138 s on one H100.", "r²SCAN+rVV10 force constants by finite differences in the DFT code, 5 runs (72 to 80 atoms): 788 to 3,396 s each on 16 vCPUs (AMD EPYC 9755, Intel Xeon).", "r²SCAN+rVV10 force constants by finite differences in the DFT code, 2 runs (2 to 8 atoms): 21 to 210 s each on 8 vCPUs (AMD EPYC).", "search for bound states with the learned potential PET-MAD and D3(BJ) (80 atoms): 156 s on 16 vCPUs (AMD EPYC).", "HSE06-D3(BJ) single point, with a search for lower electronic states (72 atoms): 16 s on one H200.", "ωB97M-V single point, with a search for lower electronic states (72 atoms): 29 s on one H200.", "search for low forms with the learned potential PET-MAD and D3(BJ) (78 atoms): 673 s on 16 vCPUs (AMD EPYC).", "r²SCAN+rVV10 relaxation of a molecule in the DFT code, with the learned potential OrbMol-v2 choosing the steps, 2 runs (2 to 8 atoms): 13 to 20 s each on 16 vCPUs (AMD EPYC).", "HSE06-D3(BJ) single point of a molecule in the DFT code, with a search for lower electronic states (8 atoms): 15 s on one H200.", "ωB97M-V single point of a molecule in the DFT code, with a search for lower electronic states (8 atoms): 19 s on one H200."]}